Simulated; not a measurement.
{"formula": "Ba3PbTa2O9", "space_group": "P-3m1", "property": "electric field gradients and quadrupole couplings", "method": {"name": "r²SCAN", "program": "dft", "known_error": "In our tests on 74 crystals, 83 quadrupole couplings of various elements lay typically 10% from the measured ones, and within 25% four times in five, though small ones can be far off."}, "notes": ["The gradients are for atoms at rest. Vzz is the tensor's principal value of largest size. A coupling is the size of eQVzz/h, for the isotope's tabulated quadrupole moment Q (Stone, IAEA, INDC(NDS)-0833, 2021). A site's number counts its element's sites in the structure's order.", "Spin–orbit coupling is left out, which can move the gradients at and beside Pb and Ta. In our tests it moved some heavy elements' by next to nothing, and Bi's in Bi₂Se₃ by over half.", "We haven't compared a gradient at Pb with measurement, so the known error doesn't cover it.", "The remaining notes are on the crystal's structure and ground state.", "The gap in r²SCAN is typically 20 to 30% too narrow, by our tests.", "With spin–orbit coupling a gap in r²SCAN is usually too narrow, so it needn't be nearer the real one than the gap without."], "structure": {"cell": {"a": 5.935, "c": 7.794}, "sites": [["Ba", "1a", 0, 0, 0], ["Ba", "2d", "1/3", "2/3", 0.2984], ["Pb", "1b", 0, 0, 0.5], ["Ta", "2d", "1/3", "2/3", 0.8385], ["O", "3e", 0.5, 0, 0], ["O", "6i", 0.1763, 0.8237, 0.7101]], "relaxed_in": "r²SCAN", "starting_structure": "a calculated one from the Alexandria database"}, "values": {"sites": {"Ba1": {"Vzz_1e21_V_per_m2": -2.03, "asymmetry": 0.0, "isotope": "137Ba", "quadrupole_coupling_size_MHz": 11.6, "highest_NQR_line_MHz": 5.79}, "Ba2": {"Vzz_1e21_V_per_m2": 7.8, "asymmetry": 0.0, "isotope": "137Ba", "quadrupole_coupling_size_MHz": 44.5, "highest_NQR_line_MHz": 22.3}, "Pb": {"Vzz_1e21_V_per_m2": -11.5, "asymmetry": 0.0}, "Ta": {"Vzz_1e21_V_per_m2": 9.02, "asymmetry": 0.0, "isotope": "181Ta", "quadrupole_coupling_size_MHz": 691, "highest_NQR_line_MHz": 148}, "O1": {"Vzz_1e21_V_per_m2": 2.66, "asymmetry": 0.34, "Vzz_axis": "at 28° to its shortest bond (to Ta)", "isotope": "17O", "quadrupole_coupling_size_MHz": 1.65, "highest_NQR_line_MHz": 0.484}, "O2": {"Vzz_1e21_V_per_m2": -1.41, "asymmetry": 0.59, "Vzz_axis": "at 42° to its shortest bond (to Ta)", "isotope": "17O", "quadrupole_coupling_size_MHz": 0.871, "highest_NQR_line_MHz": 0.247}}}, "ground_state": {"method": "r²SCAN", "program": "dft", "energy_above_hull_meV_per_atom": 50, "magnetic_order": "none"}, "notes_on_the_results": {"notes": ["By Löwdin's projections, O1's p orbital along the axis of Vzz holds 1.64 electrons, and the two across it 1.69 each on average; O2's p orbital along the axis of Vzz holds 1.66 electrons, and the two across it 1.64 each on average. These counts move charge from anions to cations, so they compare only between sites with like neighbours, and to about 0.03 electron. In our tests an imbalance of under 0.2 electron followed the gradient poorly."]}, "run_times": {"this_property": ["r²SCAN single point with electric field gradients (15 atoms, 240 k-points): 22 s on 4 vCPUs (Intel Xeon).", "r²SCAN single point (15 atoms, 240 k-points): 40 s on 4 vCPUs (Intel Xeon).", "Together these used 4.1 vCPU-minutes."]}}